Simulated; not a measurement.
{"formula": "Y2MgSe3", "space_group": "I4/mmm", "property": "optical response and colour of a metal", "method": {"name": "r²SCAN", "program": "dft", "known_error": "In our tests on 21 metals, its reflectance near 633 nm missed the measured one by 4 percentage points in the median, but by 19 to 28 in copper, TiN and AuAl₂, and in an earlier test by 38 in VN."}, "notes": ["The spectrum is that of independent particles, without local fields or spin–orbit coupling. The free electrons' damping isn't calculated, but taken as 0.1 eV. The transitions between bands are smeared by 0.1 eV, and their lifetimes, which would smooth peaks and dips, are left out.", "A reflectance is a flat surface's at normal incidence, and the colour is that of its mirror reflection in daylight. They and ε are means over polarisations. The film is free-standing and has that mean ε, and the sunlight is AM1.5G. The sphere is far smaller than the wavelength, and a value for a range is a mean over photon energy. The dip is the lowest clear local minimum from 390 to 750 nm, and its place is only rough.", "The lowest plasmon is taken as the first energy at which ε₁ rises through zero with an ε₂ under 2, or under 5 if that zero is sharp. The strongest peak of energy loss can lie far higher."], "values": {"unscreened_plasma_energy_of_free_electrons_eV": 3.69, "least_unscreened_plasma_energy_over_polarisations_eV": 0.83, "polarisation_of_plasmon_and_onset": "across c", "lowest_plasmon_eV": 2.44, "interband_onset_eV": null, "width_of_clear_window_above_plasmon_eV": 0.79, "reflectance_percent": {"450 nm": 14, "550 nm": 41, "633 nm": 42, "650 nm": 42}, "permittivity_at_633_nm": {"ε1": 2.0, "ε2": 6.9}, "dip_in_reflectance": {"wavelength_nm": 480, "reflectance_percent": 12}, "interband_ε2": {"0.5 eV": 3.5, "0.75 eV": 24, "1 eV": 11, "1.25 eV": 4.9, "1.5 eV": 3.9, "2 eV": 6.8, "3 eV": 2.8, "5 eV": 5.1}, "colour_CIELAB": {"L*": 68, "a*": 0, "b*": 39, "C*": 39}, "sunlight_absorbed_by_an_opaque_piece_percent": 54, "daylight_through_a_10_nm_film_percent": 67, "width_of_hyperbolic_range_eV": 0.32, "absorption_of_a_small_sphere_in_water_um2_per_um3": {"400 to 700 nm": 22, "700 to 1350 nm": 12}, "mean_interband_ε2_from_800_to_2500_nm": 11}, "structure": {"cell": {"a": 3.992, "c": 17.302}, "sites": [["Y", "4e", 0, 0, 0.3243], ["Mg", "2a", 0, 0, 0], ["Se", "2b", 0, 0, 0.5], ["Se", "4e", 0, 0, 0.1558]], "relaxed_in": "r²SCAN", "starting_structure": "a calculated one from the Alexandria database"}, "ground_state": {"method": "r²SCAN", "program": "dft", "energy_above_hull_meV_per_atom": 68, "magnetic_order": "none"}, "notes_on_the_results": {"notes": ["The free electrons' plasma energy is 3.69 eV (4.5 across c and 0.8 along c). The plasmon is given for light polarised across c, where the crystal conducts best. With the transitions between bands, the lowest plasmon lies at 2.44 eV, where that polarisation's ε₁ rises through zero and ε₂, with the free electrons' part, is 0.90. By axis, the lowest plasmons are: 2.44 eV across c and none under 8 eV (a zero at 0.20 eV is too damped) along c.", "Up to 8 eV, the mean ε₂ of the transitions between bands has local peaks of 27 at 0.8 eV, 6.8 at 2.0 eV, 5.6 at 3.8 eV and 11 at 6.4 eV. For light polarised across c, the ε₂ of the transitions between bands is already over 1 at 0.3 eV, the lowest energy that is looked at, so no onset is given. But it falls under 1 higher up. Counting only energies below 5 eV, it stays there longest from 2.37 eV, and that stretch ends at 3.22 eV. It stays under 1 from the plasmon up to 3.22 eV, which is a clear window of 0.79 eV.", "At 633 nm, by axis, ε is −2.3 + 4.9i across c and 11 + 11i along c. Depending on the polarisation, it reflects 44% across c and 39% along c, a contrast of 6 points by the unrounded values.", "Between 0.5 and 5 eV, a small sphere of it in water absorbs with its most prominent peak at 2.21 eV, where its cross-section for each volume is 54 μm² per μm³ and ε is −2.2 + 2.4i for the polarisation that absorbs most. The sphere's plasmon needs ε₁ near −3.5 and a small ε₂.", "From 1.24 eV to 1.56 eV the crystal is hyperbolic: ε₁ is negative for one polarisation and positive for another, and in both larger in size than ε₂. The loss matters least at 1.30 eV, where ε is −12 + 5.1i across c and 7.4 + 3.2i along c. Its lower end is set by the positive ε₁, and just beyond it ε is 6.2 + 6.4i along c. Its upper end is set by the negative ε₁, and just beyond it ε is −4.9 + 4.9i across c. The next widest such range is from 0.31 to 0.60 eV."]}, "run_times": {"this_property": ["r²SCAN single point with independent-particle optics (6 atoms, 512 k-points, 91 bands, k·p interpolation between the k-points): 54 s on 4 vCPUs (AMD EPYC)."]}}